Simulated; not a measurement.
{"material": "GaN with Ca on 12.5% of the cation sites and Zr on 12.5% of the cation sites, stress-free", "series": ["GaN with 6 X on cation sites and 6 Zr on cation sites, in a cell of 48 formula units, stress-free: the element X changes", "GaN with 6 Ca on cation sites and 6 X on cation sites, in a cell of 48 formula units, stress-free: the element X changes", "GaN with n Ca on cation sites and n Zr on cation sites, in a cell of 48 formula units, stress-free: the number n changes"], "method": "Plane-wave PAW DFT in our DFT code, with static nuclei, in a neutral periodic cell of 48 formula units, Ga36Ca6Zr6N48. Structures were searched with the learned potential PET-MAD, which also proposed the steps, and relaxed on r²SCAN+rVV10's forces at the k-point (¼, ¼, ¼). Values in r²SCAN, PBEsol and LDA are each relaxed again in that functional, on its own lattice, and HSE06's are single points on the r²SCAN+rVV10 structures. Energies, gaps and charges are taken on four k-points that include Γ, after a search for lower electronic states, which also tries spin in the main method, and in the others if the gap is narrow. A gap is between the last filled and the first empty level there, a defect's included. The smooth cutoff is centred at 570 eV, or 510 eV in HSE06. The cell's size and c/a are free, and it keeps its hexagonal shape. The cations are in one fixed quasi-random arrangement. Coordinations are Hoppe's effective ones, with their weighted bond lengths. The dopants' and vacancies' sites aren't searched again in the reversed state, so it can differ in energy. Uniform reversal is a climbing elastic band on which the columns of atoms along c are held in step. The atoms are otherwise free. A barrier is its top over the starting state. That top wasn't tested for a second unstable direction, so a lower way may lie beside it. The polarisation is half the charge that a reversal moves along c, by Berry phases. Those phases, and the images' and the reversed state's energies, are at (¼, ¼, ¼). The steepest slope is the field along c at which the band's own path would run downhill throughout. Nothing is relaxed in a field, so it only estimates the intrinsic coercive field. Real films switch by nuclei and moving walls, at lower fields. The free path holds no atoms, and its barrier depends on the cell's size. It was searched with PET-MAD, on which its way between the saddles rests. The other methods have only the saddle that is highest in the main one.", "known_errors": ["The checks against measurements give mean differences, for r²SCAN+rVV10 unless another method is named. Our marks were set beforehand. A value's is in brackets, and changes between compositions or stresses have to be within 50% of their size, with 80% going the right way.", "The polarisation, against the remanent one of AlScN, AlBN, AlYN, AlGdN, GaScN and ZnMgO films: 7% off on 15 values (mark 10%); the changes are 37% off; 6 of 6 go the right way. This met our marks.", "The steepest slope of a uniform reversal's energy against its polarisation, in stress-free cells, against alloy films' coercive fields: 4.0 times as large on 9 values (mark 50%). This missed our marks. In clamped AlScN it's 6 times. Films switch by nuclei and moving walls.", "That slope's relative changes, against those of coercive fields: the changes are 39% off; 12 of 14 go the right way. This met our marks.", "Barriers have no measured values. Other dopants weren't checked, nor the effects of vacancies.", "VASP's r²SCAN+rVV10 differs by 1% on 6 barriers (of 228 meV per formula unit on average).", "In undoped crystals, on 24 barriers (of 409 meV per formula unit on average), the differences from the RPA are 3% for r²SCAN+rVV10, 4% for r²SCAN, 8% for PBEsol, 4% for LDA and 2% for HSE06.", "The free path is searched twice, the second time harder, and the lower sound one is kept. ", "Our DFT code warns that the Berry phases' mesh is coarse, but 2×2×4 k-points changed 7 polarisations by 0.2% at most.", "Another quasi-random arrangement of the dopants changed 12 uniform barriers by 4% on average, and 19 meV per formula unit at most."], "starting_state": {"r²SCAN+rVV10": {"a_A": 3.316, "c_A": 5.248, "c_over_a": 1.583, "mean_u": 0.3848, "least_and_most_buckling_of_a_column_A": [0.3, 0.74], "volume_per_cation_site_A3": 24.99, "by_element": {"Ga": {"coordination": 3.9, "bond_A": 1.958, "bader_charge_e": 1.64}, "Zr": {"coordination": 4.0, "bond_A": 2.07, "bader_charge_e": 2.29}, "Ca": {"coordination": 4.0, "bond_A": 2.276, "bader_charge_e": 1.45}, "N": {"coordination": 3.7, "bond_A": 1.983, "bader_charge_e": -1.69}}}, "gap_eV": {"r²SCAN+rVV10": 1.59, "HSE06": 2.4}}, "uniform_reversal": {"by the layered hexagonal structure": {"motion": "Each buckled layer flattens, and buckles the other way.", "barrier_meV_per_formula_unit": {"r²SCAN+rVV10": 277.0, "r²SCAN": 286.5, "PBEsol": 254.7, "LDA": 259.4, "HSE06": 283.9}, "polarisation_uC_per_cm2": {"r²SCAN+rVV10": 117.6, "r²SCAN": 117.4, "PBEsol": 117.7, "LDA": 119.6}, "steepest_slope_as_a_field_there_and_back_MV_per_cm": {"r²SCAN+rVV10": [24.1, 24.5], "r²SCAN": [24.8, 25.1], "PBEsol": [22.3, 22.6], "LDA": [22.8, 23.2]}, "reversed_state's_energy_meV_per_formula_unit": {"r²SCAN+rVV10": -2.6, "r²SCAN": -2.0, "PBEsol": -2.2, "LDA": -2.9}, "r²SCAN+rVV10": {"anions'_mean_travel_against_the_cations_A": 1.211, "effective_charge_of_an_anion_over_that_travel_e": -3.03, "images": {"charge_switched_uC_per_cm2": [0.0, 5.9, 15.3, 30.3, 53.3, 83.2, 116.9, 150.7, 181.1, 204.6, 219.6, 229.1, 235.2], "energy_meV_per_formula_unit": [0.0, 11.1, 44.5, 100.4, 175.4, 246.8, 277.0, 247.0, 175.1, 99.9, 43.3, 9.0, -2.6], "largest_force_left_eV_per_A": 0.04}}, "top": {"r²SCAN+rVV10": {"a_A": 3.448, "c_A": 4.695, "c_over_a": 1.362, "mean_u": 0.4999, "least_and_most_buckling_of_a_column_A": [-0.02, 0.02], "volume_per_cation_site_A3": 24.17, "by_element": {"Ga": {"coordination": 3.7, "bond_A": 1.974, "bader_charge_e": 1.66}, "Zr": {"coordination": 4.5, "bond_A": 2.114, "bader_charge_e": 2.32}, "Ca": {"coordination": 4.7, "bond_A": 2.283, "bader_charge_e": 1.43}, "N": {"coordination": 3.6, "bond_A": 2.01, "bader_charge_e": -1.71}}}, "gap_eV": {"r²SCAN+rVV10": 1.53, "HSE06": 2.31}}}}, "lowest_free_path_found": {"search": "PET-MAD relaxed 10 paths, towards 1 reversed state. The one that was kept, by its r²SCAN+rVV10 top, began as the route by the layered hexagonal structure, taken by single columns. It has 18 high summits in PET-MAD, of which r²SCAN+rVV10 refined 1.", "barrier_meV_per_formula_unit": {"r²SCAN+rVV10": 75.5, "r²SCAN": 71.9, "PBEsol": 69.2, "LDA": 73.9, "HSE06": 69.7}, "r²SCAN+rVV10": {"barrier_eV_per_cell": 3.62, "barrier_over_the_lowest_uniform_one": 0.27, "columns_at_the_top": {"under a fifth of the way": 17, "on their way": 1, "over four fifths of the way": 6}}, "top": {"r²SCAN+rVV10": {"a_A": 3.322, "c_A": 5.313, "c_over_a": 1.6, "mean_u": 0.4448, "least_and_most_buckling_of_a_column_A": [-0.7, 0.71], "volume_per_cation_site_A3": 25.39, "by_element": {"Ga": {"coordination": 3.9, "bond_A": 1.957, "bader_charge_e": 1.63}, "Zr": {"coordination": 4.0, "bond_A": 2.07, "bader_charge_e": 2.3}, "Ca": {"coordination": 4.0, "bond_A": 2.28, "bader_charge_e": 1.45}, "N": {"coordination": 3.6, "bond_A": 1.982, "bader_charge_e": -1.7}}}, "gap_eV": {"r²SCAN+rVV10": 1.58, "HSE06": 2.39}}}, "changes": {"from": "GaN, stress-free", "the barrier to uniform reversal by the layered hexagonal structure, in meV per formula unit": {"r²SCAN+rVV10": -213.2, "r²SCAN": -208.9, "PBEsol": -213.4, "LDA": -227.6, "HSE06": -205.8, "methods_agree_on_the_sign": "yes"}, "the barrier on the lowest free path found, in meV per formula unit": {"r²SCAN+rVV10": -50.7, "r²SCAN": -48.1, "PBEsol": -49.3, "LDA": -52.7, "HSE06": -46.7, "methods_agree_on_the_sign": "yes"}, "the polarisation that reverses by the layered hexagonal structure, in μC/cm²": {"r²SCAN+rVV10": -16.6, "r²SCAN": -16.1, "PBEsol": -16.0, "LDA": -17.0, "methods_agree_on_the_sign": "yes"}}, "r²SCAN+rVV10_structure_at_the_top_by_the_layered_hexagonal_structure": {"cell_A": [[10.344, 0.0, 0.0], [0.0, 11.944, 0.0], [0.0, 0.0, 9.391]], "fractional_positions": {"Ga": "0.9972 0.0043 0.9729; 0.1565 0.2540 0.9692; 0.0009 0.1635 0.2260; 0.1625 0.4121 0.2142; 0.9938 0.9980 0.4687; 0.1559 0.2521 0.4727; 0.9921 0.1668 0.7163; 0.1479 0.4158 0.7251; 0.9965 0.5004 0.9707; 0.0008 0.6697 0.2303; 0.1644 0.9228 0.2314; 0.9927 0.5004 0.4716; 0.1569 0.7503 0.4778; 0.9914 0.6653 0.7124; 0.1602 0.9183 0.7095; 0.3294 0.1732 0.2270; 0.4995 0.4114 0.2281; 0.5065 0.2501 0.4816; 0.3279 0.4977 0.9577; 0.5084 0.7394 0.9530; 0.5013 0.9185 0.2150; 0.5145 0.7509 0.4899; 0.5067 0.9139 0.7285; 0.8396 0.2502 0.9670; 0.6687 0.1628 0.2253; 0.6724 0.9951 0.4681; 0.8313 0.2437 0.4761; 0.6736 0.1611 0.7233; 0.8407 0.4138 0.7200; 0.6736 0.5030 0.9547; 0.8362 0.7498 0.9669; 0.8385 0.9211 0.2159; 0.6742 0.4996 0.4892; 0.8379 0.7565 0.4739; 0.6877 0.6718 0.7182; 0.8386 0.9197 0.7253", "Zr": "0.1522 0.7535 0.9629; 0.5036 0.2586 0.9708; 0.3338 0.6654 0.2200; 0.3223 0.4888 0.4793; 0.8339 0.4112 0.2233; 0.6715 0.6685 0.2246", "Ca": "0.3311 0.0020 0.9719; 0.3394 0.9990 0.4701; 0.3227 0.1670 0.7140; 0.5091 0.4224 0.7189; 0.3339 0.6764 0.7171; 0.6712 0.9973 0.9735", "N": "0.9996 0.0031 0.2220; 0.1577 0.2507 0.2209; 0.9965 0.1626 0.4698; 0.1450 0.4137 0.4594; 0.0002 0.0053 0.7194; 0.1357 0.2614 0.7209; 0.9965 0.1679 0.9727; 0.1608 0.4218 0.9804; 0.0038 0.5059 0.2215; 0.1616 0.7530 0.2140; 0.9971 0.6632 0.4653; 0.1452 0.9064 0.4613; 0.9942 0.5039 0.7200; 0.1399 0.7569 0.7268; 0.9858 0.6582 0.9764; 0.1443 0.9157 0.9795; 0.3322 0.0044 0.2211; 0.5037 0.2497 0.2186; 0.3313 0.1968 0.4597; 0.5127 0.4170 0.4682; 0.3332 0.9722 0.7178; 0.5204 0.2400 0.7344; 0.3230 0.1933 0.9812; 0.5012 0.4338 0.9770; 0.3313 0.4891 0.2302; 0.5023 0.7522 0.2267; 0.3289 0.6687 0.4630; 0.5233 0.9039 0.4608; 0.3076 0.4890 0.7058; 0.5315 0.7511 0.7170; 0.3371 0.6603 0.9774; 0.5006 0.8900 0.9817; 0.6717 0.9987 0.2310; 0.8369 0.2417 0.2303; 0.6667 0.1643 0.4612; 0.8328 0.4140 0.4675; 0.6730 0.9997 0.7112; 0.8310 0.2510 0.7132; 0.6806 0.1829 0.9865; 0.8362 0.4150 0.9760; 0.6599 0.4944 0.2198; 0.8437 0.7572 0.2279; 0.6765 0.6617 0.4648; 0.8359 0.9164 0.4734; 0.6969 0.5132 0.7235; 0.8407 0.7556 0.7131; 0.6758 0.6638 0.9786; 0.8532 0.9048 0.9678"}}, "run_times": ["one route's r²SCAN+rVV10 relaxations and elastic bands in our DFT code, with starts and steps from PET-MAD (96 atoms): 678 s on 8 vCPUs (AMD EPYC).", "a search for paths with PET-MAD, and its r²SCAN+rVV10 saddles in our DFT code, 2 runs (96 atoms): 2,386 to 5,320 s each on 16 vCPUs (AMD EPYC).", "r²SCAN+rVV10 single points in our DFT code, with a search for lower electronic states and Bader charges (96 atoms): 683 s on 16 vCPUs (AMD EPYC).", "the phases, bands and saddle relaxed again in r²SCAN, in our DFT code, with steps from PET-MAD (96 atoms): 479 s on 8 vCPUs (AMD EPYC).", "r²SCAN single points in our DFT code, with a search for lower electronic states (96 atoms): 184 s on 16 vCPUs (AMD EPYC).", "the phases, bands and saddle relaxed again in PBEsol, in our DFT code, with steps from PET-MAD (96 atoms): 560 s on 8 vCPUs (AMD EPYC).", "PBEsol single points in our DFT code, with a search for lower electronic states (96 atoms): 67 s on 16 vCPUs (AMD EPYC).", "the phases, bands and saddle relaxed again in LDA, in our DFT code, with steps from PET-MAD (96 atoms): 718 s on 8 vCPUs (AMD EPYC).", "LDA single points in our DFT code, with a search for lower electronic states (96 atoms): 57 s on 16 vCPUs (AMD EPYC).", "HSE06 single points in our DFT code, with a search for lower electronic states (96 atoms): 48 s on one H200.", "r²SCAN+rVV10 single points in our DFT code, with a search for lower electronic states and Berry phases (96 atoms): 284 s on 16 vCPUs (AMD EPYC).", "r²SCAN single points in our DFT code, with a search for lower electronic states and Berry phases (96 atoms): 349 s on 16 vCPUs (AMD EPYC).", "PBEsol single points in our DFT code, with a search for lower electronic states and Berry phases (96 atoms): 128 s on 16 vCPUs (AMD EPYC).", "LDA single points in our DFT code, with a search for lower electronic states and Berry phases (96 atoms): 120 s on 16 vCPUs (AMD EPYC)."]}